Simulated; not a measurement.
{"formula": "K3Li2CuF9", "space_group": "P-3m1", "property": "magnetocrystalline anisotropy and orbital moments", "method": {"name": "r²SCAN with spin–orbit coupling, by second variation with a local stand-in for r²SCAN's exchange–correlation kernel in the spins' response", "program": "dft", "known_error": "On 20 ferromagnetic metals in our tests, given their measured structures and orders, it had the measured easy direction for 15 and the anisotropy constant within a factor of two for 10, but another order can reverse its sign."}, "notes": ["These values belong to the calculated collinear order, which may well not be the real one, and another order would have others.", "The finest k-mesh has 2,304 points, with 109 empty bands and a smearing of 0.1 eV.", "An element's sites are numbered as they come in the structure.", "The remaining notes are on the crystal's structure and ground state.", "Without a U, r²SCAN can turn an insulating oxide or halide with moments into a metal.", "r²SCAN can give a metal moments that are too large, or that the real one lacks, and can choose the wrong order."], "caution": "The crystal's structure or ground state is in some doubt; see the notes after the results.", "structure": {"cell": {"a": 5.554, "c": 6.953}, "sites": [["K", "1a", 0, 0, 0], ["K", "2d", "1/3", "2/3", 0.3237], ["Li", "2d", "1/3", "2/3", 0.8443], ["Cu", "1b", 0, 0, 0.5], ["F", "3e", 0.5, 0, 0], ["F", "6i", 0.1589, 0.8411, 0.6548]], "relaxed_in": "r²SCAN", "starting_structure": "a calculated one from the Alexandria database"}, "values": {"anisotropy_constant_MJ_per_m3": null}, "ground_state": {"method": "r²SCAN", "program": "dft", "energy_above_hull_meV_per_atom": 28, "magnetic_order": "ferromagnetic"}, "notes_on_the_results": {"notes": ["None of the figures below is given as a value, since it is an oxide or a halide that comes out as a metal, which is often false and then spoils the anisotropy.", "Spin–orbit coupling is added to the collinear state by second variation. In r²SCAN the spin moments within atomic spheres are Cu 1.04, F1 −0.21, F2 0.10 μB. The net spin moment gives μ₀M = 0.06 T.", "The easy axis comes out as c. Spins at right angles to it, along a, cost 0.156 meV per magnetic atom more, so K = 0.135 MJ/m³, to within about 0.009 from the k-points and their smearing.", "Orbital moments within atomic spheres, in second variation, with the spins along c and then along a, and positive where parallel to the atom's spin: Cu 0.057 and 0.057; F1 0.012 and 0.005 μB.", "The remaining notes are on the crystal's structure and ground state.", "The Cu ions lie on a symmetry axis and, by a rough count from the net moment, may have their d level partly filled. Uniform strains that split it led to no clearly lower state, but no run started from a Jahn–Teller distortion that alternates from ion to ion. So r²SCAN could have missed a gap that needs such a distortion, or an order of the orbitals or charges.", "The ground state's Fermi level lies about 0.1 eV below a gap of about 1.5 eV, with 1 hole between them for every 15 atoms."]}, "run_times": {"this_property": ["r²SCAN single point with force-theorem magnetic anisotropy, 2 runs (15 atoms, 288 k-points, spin-polarised): 86 s and 3.2 min (2,304-point k-mesh for the non-self-consistent bands) on 16 vCPUs (Intel Xeon).", "pymatgen, Ewald sums of magnetic dipoles: 1 s on 4 vCPUs (AMD EPYC).", "Together these used 75 vCPU-minutes."]}}